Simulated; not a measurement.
{"formula": "NaLi2SbBr6", "space_group": "R3", "property": "effective masses", "method": {"name": "r²SCAN+rVV10 without spin–orbit coupling or phonons, as the bare bands' conductivity masses, averaged over each edge's carriers at 300 K", "program": "The DFT code and BoltzTraP2 26.3.1", "known_error": "In our tests against HSE06 with spin–orbit coupling, r²SCAN's mean masses were 8% off for the electrons of 12 semiconductors and 13% off for the holes of nine, which were mostly too light."}, "notes": ["A carrier's mass is the harmonic mean over directions.", "The distance to the next band is the least at one k-point, among the states within 0.1 eV of the edge.", "Spin–orbit coupling on its heavy atoms can change the masses markedly.", "Coordinates of k are in the reciprocal axes of the conventional cell.", "The remaining notes are on the crystal's structure and ground state.", "The gap of a halide in r²SCAN+rVV10 is typically 25 to 35% too narrow, by our tests.", "With spin–orbit coupling a gap in r²SCAN+rVV10 is usually too narrow, so it needn't be nearer the real one than the gap without."], "structure": {"cell": {"a": 6.999, "c": 19.071}, "sites": [["Na", "3a", 0, 0, 0], ["Li", "3a", 0, 0, 0.1895], ["Li", "3a", 0, 0, 0.7058], ["Sb", "3a", 0, 0, 0.5121], ["Br", "9b", 0.0271, 0.3424, 0.7711], ["Br", "9b", 0.0449, 0.7033, 0.2695]], "relaxed_in": "r²SCAN+rVV10", "starting_structure": "a calculated one from the Alexandria database"}, "values": {"electron_mass_mₑ": 1.5, "electron_masses_by_direction_mₑ": {"in the ab plane": 1.1, "along c": 4.3}, "electron_density_of_states_mass_mₑ": 1.6, "effective_density_of_conduction_states_at_300_K_per_cm3": 5.2e+19, "conduction_bottom_at": "zone-boundary point k = (0, 0, 1.5)", "distance_to_the_next_conduction_band_eV": 0.17, "hole_mass_mₑ": 2.9, "hole_masses_by_direction_mₑ": {"in the ab plane": 2.2, "along c": 6.4}, "hole_density_of_states_mass_mₑ": 8.0, "effective_density_of_valence_states_at_300_K_per_cm3": 5.7e+20, "valence_top_at": "near k = (0.28, −0.19, 0.34)", "distance_to_the_next_valence_band_eV": 0.7}, "ground_state": {"method": "r²SCAN+rVV10", "program": "dft", "energy_above_hull_meV_per_atom": 21, "magnetic_order": "none"}, "run_times": {"this_property": ["r²SCAN+rVV10 single point with band energies, 2 runs (10 atoms, 50 k-points): 10 s (bands at 1 k-point) and 18 s (bands at 40 k-points) on 4 vCPUs (Intel Xeon).", "r²SCAN+rVV10 single point with band energies, 4 runs (10 atoms, 50 k-points): from 8 s (bands at 277 k-points) to 15 s (bands at 259 k-points) on 16 vCPUs, summing to 43 s.", "BoltzTraP2, band interpolation and Boltzmann transport (10 atoms, 4 bands, 540 irreducible k-points): 5 s on 4 vCPUs (AMD EPYC).", "Together these used 14 vCPU-minutes."]}}